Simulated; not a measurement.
{"formula": "K3Pu(BO3)2", "space_group": "C2/m", "property": "relaxed structure and formation energy", "method": {"name": "r²SCAN", "program": "dft", "known_error": "On compounds of Pa to Cm in our tests, with or without rVV10, it missed over 50 measured formation enthalpies by 0.07 to 0.08 eV per atom and 147 volumes by 2.2% on average."}, "notes": ["A learned potential took the relaxation's first steps, and DFT finished it. No distortion of lower symmetry was looked for, except any that an order of spins or orbitals brings, so the crystal may be unstable against one.", "The values with spin–orbit coupling rest on a further run, with no atom moved and the spins started along c. All the others leave it out. With Pa to Cm we haven't tested the coupling's effect on the formation energy against measurement, and it can differ much between functionals and between programs.", "The hull is built from a list of measured and predicted phases of these elements, in the same method. Most of those were relaxed by a learned potential and then loosely by DFT, which in a few left the potential's cell as it was.", "In our tests the cohesive energies of Th to Cm missed by up to 1 eV per atom.", "The density takes Pu's mass number as 244.", "A label such as K1 counts that element's sites, in the structure's order.", "Our list of phases has no other structure of this formula, so none was compared.", "A partly filled 5f shell has several states in r²SCAN, and a calculation can end in one that is up to 0.1 eV per atom above the lowest, with another gap and another ranking of the magnetic orders. An order of the 5f electrons can distort a crystal far more here than it really does: in our tests it strained a cubic one by 3.5%.", "The moments on plutonium are the spins alone, without the orbital moment, which opposes the spin and is usually as large or larger. The real moments on plutonium, and their order, may be quite different, or they may vanish. With five 5f electrons plutonium's real moment is about 1 μB at most, and with six it is zero, so a larger spin here doesn't mean a larger real moment.", "Plutonium has no stable isotope, so this crystal is radioactive.", "With spin–orbit coupling a gap in r²SCAN is usually too narrow, so it needn't be nearer the real one than the gap without.", "r²SCAN can choose the wrong magnetic order, or give one to a crystal that really has none."], "caution": "Some of these results are doubtful; see the notes after them.", "values": {"formation_energy_eV_per_atom": -2.579, "energy_above_hull_meV_per_atom": 0, "cohesive_energy_eV_per_atom": 5.51, "band_gap_eV": 1.1, "gap_is_direct": false, "least_direct_gap_eV": 1.15, "density_g_per_cm3": 4.33, "volume_Å3_per_atom": 15.31, "magnetic_order": "ferromagnetic", "kind_of_order_is_decided_in_this_method": false, "net_moment_μB_per_formula_unit": 5.0, "formation_energy_with_spin_orbit_eV_per_atom": -2.569, "band_gap_with_spin_orbit_eV": 0.87, "dimensions_of_bonding": 3, "is_polar": false, "nearest_neighbours_Å": {"B–O": 1.38, "Pu–O": 2.37, "K–O": 2.68}, "neighbours": {"K1": "6 O (4 at 2.68 and 2 at 2.76 Å)", "K2": "7 O at 2.80 to 3.10 Å [4 more O at 3.66 to 3.69 Å]", "Pu": "6 O at 2.37 Å [PuO₆ octahedron, angles 86 to 94°]", "B": "3 O (1 at 1.38 and 2 at 1.39 Å)", "O1": "1 B at 1.38 Å, 1 Pu at 2.37 Å and 4 K (1 at 2.76, 2 at 2.88 and 1 at 3.10 Å)", "O2": "1 B at 1.39 Å, 1 Pu at 2.37 Å and 3 K (1 at 2.68, 1 at 2.80 and 1 at 2.82 Å)"}, "shortest_distances_of_other_pairs_Å": {"K–B": 3.22, "K–Pu": 3.41, "K–K": 3.53}, "lowest_mixture_of_other_formulas": [{"formula": "K4B2O5", "space_group": "C2/c", "share_of_atoms": 0.458, "formation_energy_eV_per_atom": -2.24, "structure_is_by_analogy": true}, {"formula": "KBO2", "space_group": "R-3c", "share_of_atoms": 0.333, "formation_energy_eV_per_atom": -2.467, "structure_is_from": "the Materials Project"}, {"formula": "Pu2O3", "space_group": "Ia-3", "share_of_atoms": 0.208, "formation_energy_eV_per_atom": -3.435, "structure_is_from": "the Materials Project"}], "energy_above_that_mixture_meV_per_atom": -14}, "structure": {"cell": {"a": 9.661, "b": 5.611, "c": 6.829, "beta": 96.84}, "sites": [["K", "2a", 0, 0, 0], ["K", "4i", 0.3365, 0, 0.7598], ["Pu", "2c", 0, 0, 0.5], ["B", "4i", 0.3352, 0, 0.2881], ["O", "4i", 0.1979, 0, 0.3263], ["O", "8j", 0.0956, 0.2867, 0.7316]], "relaxed_in": "r²SCAN", "before_relaxation": {"source": "a calculated one from the Alexandria database", "space_group": "P-3m1", "cell": {"a": 5.65, "c": 6.991}, "sites": [["K", "1a", 0, 0, 0], ["K", "2d", "1/3", "2/3", 0.2536], ["Pu", "1b", 0, 0, 0.5], ["B", "2d", "1/3", "2/3", 0.7078], ["O", "6i", 0.1907, 0.8093, 0.7075]]}}, "notes_on_the_results": {"notes": ["The crystal's relaxation began in space group P-3m1 with 12 atoms in the primitive cell, and didn't keep that symmetry.", "Through its 6 O, Pu shares corners with 6 B. Through its 3 O, B shares corners with 3 Pu. That count leaves out K.", "The formation energy is relative to bcc K, distorted δ-Pu (not its usual form, antiferromagnetic in r²SCAN, unlike the real metal), α-rhombohedral B and O₂ molecules.", "The magnetic order is undecided, since the lowest states are too close to rank with confidence.", "The starting structure's symmetry leaves electrons in a partly filled degenerate level, so strains that split it were tried too, and led to this state.", "Spin–orbit coupling, which the search of orders leaves out, splits an f shell's levels by itself, so the real crystal may gain nothing by distorting.", "The band gap is indirect, from the zone-boundary point k = (0.5, 0.5, 0) to the zone-boundary point k = (0, 0, 0.5). Both edges of the gap belong to the majority spin. The least direct gap within one spin lies at the zone-boundary point k = (0, 0, 0.5). r²SCAN puts the filled 5f levels of plutonium too high and the empty ones too low, so the real gap may be much wider than r²SCAN's, as it was by 1.5 to 2 eV in our tests of three dioxides. Here k is in the reciprocal axes of the conventional cell."]}, "run_times": {"relaxation_and_ground_state": ["The learned potential PET-OMat, first guess at the structure, which DFT may not use (12 atoms): 7 s on 4 vCPUs (AMD EPYC).", "r²SCAN single point, 7 runs (12 atoms, spin-polarised): from 18 s (5×5×5 k-mesh, light settings) to 82 s (120 k-points, light settings) on 4 vCPUs (Intel Xeon), summing to 5.0 min.", "r²SCAN single point, 12 runs (spin-polarised): from 12 s (12 atoms, 144 k-points, light settings) to 64 s (24 atoms, 120 k-points) on 16 vCPUs, summing to 6.4 min.", "r²SCAN relaxation, 5 runs (spin-polarised): from 17 s (24 atoms, 24 k-points, 2 steps) to 4.7 min (24 atoms, 24 k-points, 17 steps) on 16 vCPUs, summing to 11 min.", "r²SCAN single point with band energies, 2 runs (12 atoms, 240 k-points, spin-polarised): 47 s (bands at 88 k-points) and 53 s (bands at 15 k-points) on 16 vCPUs (Intel Xeon).", "r²SCAN single point with band energies (12 atoms, 36 k-points, bands at 17 k-points, spin-polarised): 45 s on 4 vCPUs (Intel Xeon).", "r²SCAN+SOC single point with band energies, 2 runs (12 atoms, 36 k-points): 34 s (bands at 17 k-points) and 3.3 min (with a search for the band edges over many further k-points) on 16 vCPUs.", "Together these used 6.5 vCPU-hours."]}}